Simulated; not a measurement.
{"formula": "FeNi2Pd8", "space_group": "C2/m", "property": "magnetocrystalline anisotropy and orbital moments", "method": {"name": "r²SCAN with spin–orbit coupling, in the projected form, by second variation, summed by tetrahedra, without the spins' canting", "program": "dft", "known_error": "On 20 ferromagnetic metals in our tests, given their measured structures and orders, it had the measured easy direction for 16 and the anisotropy constant within a factor of two for 10, but another order can reverse its sign. r²SCAN has no unique form for spins that can tilt. On 60 random magnets with small cells, in the DFT code but with smearing, older PAW data and coarser k-meshes, the spin–orbit part in its multicollinear form, which we trust less, differed from the projected form's by a median of 21%, and had the other sign for 6."}, "notes": ["The anisotropy field is 2K/M, the magnetic hardness is √(K/μ₀M²), and the bound on the energy product is for a coercivity as large as that field.", "The anisotropy is for 0 K, and includes the dipolar energy. We haven't tested the orbital moments against measurements.", "An element's sites are numbered as they come in the structure.", "The remaining notes are on the crystal's structure and ground state.", "r²SCAN puts the magnetic metals Cr, Fe and Co too low in energy beside many of their compounds, so one that has been made can seem unstable, most of all where that element is among its competing phases.", "r²SCAN can give a metal moments that are too large, or that the real one lacks, and can choose the wrong order."], "values": {"anisotropy_constant_MJ_per_m3": 0.35, "anisotropy_energy_meV_per_magnetic_atom": 0.11, "easy_axis": "b", "hard_axis": "[1 0 0.84]", "direction_is_clear_of_the_k_point_error": true, "anisotropy_field_T": 1.5, "magnetic_hardness_parameter": 1.12, "bound_on_the_energy_product_kJ_per_m3": 70, "spin_magnetisation_T": 0.59, "orbital_moments_μB": {"spins along b": {"Fe": 0.061, "Ni": 0.078, "Pd1": 0.032, "Pd2": 0.035, "Pd3": 0.029, "Pd4": 0.032}, "spins along [−0.05 0 1]": {"Fe": 0.063, "Ni": 0.081, "Pd1": 0.032, "Pd2": 0.038, "Pd3": 0.028, "Pd4": 0.03}}}, "structure": {"cell": {"a": 13.649, "b": 3.893, "c": 6.075, "beta": 106.06}, "sites": [["Fe", "2a", 0, 0, 0], ["Ni", "4i", 0.2756, 0, 0.3626], ["Pd", "4i", 0.098, 0, 0.4547], ["Pd", "4i", 0.1804, 0, 0.917], ["Pd", "4i", 0.3598, 0, 0.8075], ["Pd", "4i", 0.4538, 0, 0.2689]], "relaxed_in": "r²SCAN", "starting_structure": "a calculated one from the Alexandria database"}, "ground_state": {"method": "r²SCAN", "program": "dft", "energy_above_hull_meV_per_atom": 33, "magnetic_order": "ferromagnetic"}, "notes_on_the_results": {"notes": ["Spin–orbit coupling is added to the collinear state by second variation. In r²SCAN the spin moments within atomic spheres are Fe 3.56, Ni 1.16, Pd1 0.30, Pd2 0.31, Pd3 0.28, Pd4 0.30 μB. The magnetic atoms are taken to be those of Fe and Ni.", "The easiest direction is b. Spins along [−0.05 0 1] cost 0.113 meV per magnetic atom more, and along [1 0 0.84], the hardest, 0.195. The barrier between the first two is K = 0.351 MJ/m³, to within about 0.061 from the k-points and how they are summed.", "In meV per magnetic atom, the energy along [−0.05 0 1] less that along b is made of +0.068 from spin–orbit coupling in second variation with smearing, +0.040 from removing the smearing and +0.006 from the dipolar fields between the atoms (without a sample's shape). Half the change in each element's spin–orbit energy is Fe +0.008, Ni −0.037, Pd +0.089. That splits what two elements cause together equally between them, and would add up to the first part if second order were exact. The shares leave out what removing the smearing adds, so they are at best a rough guide to which element causes the anisotropy.", "Orbital moments are means over a site's atoms, projected on orthogonalised (Löwdin) atomic orbitals, in second variation, and positive where parallel to the atom's spin.", "The dipolar part is summed over the spin density of the run without spin–orbit coupling. It leaves out each atom's field on itself, taking an atom to be all the points that lie nearest to it.", "In its projected form, r²SCAN sees the spin density only along the direction that is being tested, so a tilt of the spins away from that direction has no exchange field. Symmetry lets the spins cant when they lie along some of these directions. The projected form leaves out the energy of that canting, which can exceed the whole anisotropy, and reverse its sign.", "The finest k-mesh has 7,290 points. The directions' energies are summed on it by tetrahedra, which have no smearing but converge more slowly with the k-mesh. The density, the spin and orbital moments and the elements' shares have a Gaussian smearing of 0.1 eV. The PAW data and the cutoff, of 561 eV, are the defaults of the DFT code."]}, "run_times": {"this_property": ["r²SCAN single point (11 atoms, 270 k-points, spin-polarised): 50 s on 8 vCPUs (Intel Xeon).", "NumPy and SciPy, dipolar sum over the spin density: 5 s on 8 vCPUs (Intel Xeon).", "r²SCAN single point with force-theorem magnetic anisotropy, continued from the converged state, 2 runs (11 atoms, 270 k-points, spin-polarised): 5.8 min (2,160-point k-mesh for the non-self-consistent bands) and 12 min (7,290-point k-mesh for the non-self-consistent bands) on 8 vCPUs (Intel Xeon).", "Together these used 2.5 vCPU-hours."]}}